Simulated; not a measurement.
{"formula": "Zr8CN2", "space_group": "C2/m", "property": "surface energy and work function", "of": {"face": "(0 0 1)", "termination": "Zr4N, with C at 1.23 Å beneath it as cut"}, "method": {"name": "r²SCAN on a slab", "program": "dft", "known_error": "In our r²SCAN tests, work functions were 0.2 eV too low on average and up to 0.7 (37 faces of 16 crystals), and five elements' mean surface energies within 21% of measurement; compounds' are untested."}, "notes": ["The surface stress is rough: in our test on one face of a metal, it went from 0.8 to 1.9 N/m with the mesh and the thickness.", "The cut breaks 32.5 Zr–Zr (3.06 to 3.38 Å) and 5.0 Zr–N (2.47 Å) bonds per nm², for the two new faces together.", "The slab is bare and stoichiometric. A learned potential (PET-OMat) chose its cut and starting positions, from which r²SCAN relaxed it. A reconstruction may have been missed, and no other thickness was tried."], "values": {"surface_energy_J_per_m2": 1.63, "work_function_eV": 4.02, "tensile_surface_stress_averaged_over_directions_N_per_m": 1.5, "outer_atoms_move_out_from_slab_middle_A": {"Zr": {"least": -0.3, "greatest": 0.05}, "N": -0.05}}, "structure": {"cell": {"a": 10.392, "b": 7.702, "c": 4.95, "beta": 90.68}, "sites": [["Zr", "4i", 0.1779, 0, 0.742], ["Zr", "4i", 0.3937, 0, 0.248], ["Zr", "8j", 0.1036, 0.21, 0.2399], ["C", "2a", 0, 0, 0], ["N", "4i", 0.3897, 0, 0.7476]], "relaxed_in": "r²SCAN", "starting_structure": "a calculated one from the Alexandria database", "slab": {"atoms": 33, "thickness_A": 14.9, "surface_cell": {"a": 6.47, "b": 6.47, "gamma": 106.9}}}, "ground_state": {"method": "r²SCAN", "program": "dft", "energy_above_hull_meV_per_atom": 80, "magnetic_order": "none"}, "run_times": {"this_property": ["The learned potential PET-OMat, first guess at the structure, which DFT may not use (11 atoms): 11 s on 4 vCPUs (AMD EPYC).", "The learned potential PET-OMat, screening and relaxations of candidate slabs, 3 runs (at most 112 atoms): from 29 s (1 face) to 3.4 min (12 faces) on 16 vCPUs, summing to 5.2 min.", "r²SCAN relaxation in a fixed cell, 3 runs (cell with vacuum): from 25 s (33 atoms, 36 k-points, 6 steps) to 2.8 min (44 atoms, 25 k-points, 10 steps) on 16 vCPUs, summing to 3.9 min.", "r²SCAN single point, 6 runs: from 17 s (11 atoms, 1,134 k-points) to 72 s (44 atoms, 49 k-points, cell with vacuum) on 16 vCPUs (AMD EPYC), summing to 4.0 min.", "Together these used 3.5 vCPU-hours.", "These runs were for 3 cuts of its faces together."]}}